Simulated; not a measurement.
{"formula": "PaNBr", "space_group": "R-3m", "property": "spin–orbit splittings at the band edges", "method": {"name": "r²SCAN with spin–orbit coupling", "program": "dft", "known_error": "In our tests on 11 semiconductors with no atom heavier than tellurium, r²SCAN's split-off energies were typically 5% under the measured ones (in Carrier and Wei, arXiv:cond-mat/0403409), while its gaps are usually too narrow, and its spin splittings have had only one test against measurement (Sakano et al., arXiv:1205.3005)."}, "notes": ["The bands, and so the gap, were made self-consistent with spin–orbit coupling, with no atom moved.", "The crystal has an inversion, which with time reversal keeps every level twofold, so no band's spins are split.", "Coordinates of k are in the reciprocal axes of the conventional cell.", "The remaining notes are on the crystal's structure and ground state.", "Few compounds of Pa have been made, so a missing competing phase is likelier than usual.", "Where empty 5f levels set the gap, that in r²SCAN+rVV10 can be far narrower than a hybrid functional's, and we haven't tested it against measurement."], "values": {"r²SCAN_gap_without_the_coupling_eV": 0.46, "r²SCAN_gap_with_the_coupling_eV": 0.37, "valence_top_at": "near k = (0.28, 0.1, 0.72)", "conduction_bottom_at": "zone-boundary point k = (0.5, 0, 0.5)", "valence_spin_splitting_meV": 0, "valence_spin_splitting_coefficient_α_eV_Å": 0, "conduction_spin_splitting_meV": 0, "conduction_spin_splitting_coefficient_α_eV_Å": 0}, "structure": {"cell": {"a": 3.902, "c": 29.926}, "sites": [["Pa", "6c", 0, 0, 0.2121], ["N", "6c", 0, 0, 0.1383], ["Br", "6c", 0, 0, 0.3857]], "relaxed_in": "r²SCAN+rVV10", "starting_structure": "a calculated one from the Alexandria database"}, "ground_state": {"method": "r²SCAN+rVV10", "program": "dft", "energy_above_hull_meV_per_atom": 0, "magnetic_order": "none"}, "notes_on_the_results": {"notes": ["Without the coupling, the conduction edge at the zone-boundary point k = (0.5, 0, 0.5) has three levels within 80 meV. With it, the second pair of levels there lies 112 meV higher than the first, and the third 163 meV higher. The closest fit to one threefold level has a split-off energy of 123 meV. That doesn't count as a value, since they may be unrelated f levels of Pa.", "Without the coupling, the valence edge isn't a threefold level that lies clear of the other bands, so it gets no split-off energy."]}, "run_times": {"this_property": ["r²SCAN single point, 2 runs (6 atoms): 5 s (100 k-points) and 8 s (432 k-points) on 4 vCPUs (Intel Xeon).", "r²SCAN single point with band energies, 3 runs (6 atoms, 200 k-points): from 6 s (bands at 12 k-points) to 9 s (bands at 57 k-points) on 4 vCPUs, summing to 24 s.", "r²SCAN+SOC single point with band energies (6 atoms, 121 k-points, with a search for the band edges over many further k-points): 6 s on 16 vCPUs (AMD EPYC).", "Together these used 4.1 vCPU-minutes."]}}